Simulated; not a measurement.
{"formula": "Nb2Se9", "space_group": "P-1", "property": "refractive index and optical absorption", "method": {"name": "r²SCAN+rVV10 by independent particles, moved to HSE06's gap, without excitons, local fields, phonons or spin–orbit coupling", "program": "dft", "known_error": "In our tests on 54 crystals with direct gaps over 1.2 eV, it missed the refractive index measured below the gap by 3% on average, while Abbe numbers were about a quarter too high, and absorption near the edge was often only half the measured."}, "notes": ["Local fields would lower the index and the absorption most for light polarised perpendicular to its chains.", "The onsets share the error of HSE06's gap. In our tests on 150 semiconductors to which it gave 1 to 4 eV, HSE06 missed the measured gap by 0.3 eV on average, and was up to about 1 eV too narrow in ionic ones.", "Coordinates of k are in the reciprocal axes of the conventional cell."], "caution": "The crystal's structure or ground state is in some doubt; see the notes after the results.", "structure": {"cell": {"a": 8.212, "b": 8.351, "c": 8.464, "alpha": 98.82, "beta": 94.64, "gamma": 91.97}, "sites": [["Nb", "2i", 0.0838, 0.1375, 0.1023], ["Nb", "2i", 0.411, 0.4022, 0.3626], ["Se", "2i", 0.0514, 0.5936, 0.7794], ["Se", "2i", 0.0756, 0.8405, 0.1748], ["Se", "2i", 0.1088, 0.2879, 0.4146], ["Se", "2i", 0.1668, 0.0257, 0.8105], ["Se", "2i", 0.2306, 0.4264, 0.0884], ["Se", "2i", 0.3111, 0.6824, 0.5044], ["Se", "2i", 0.4046, 0.0953, 0.1914], ["Se", "2i", 0.4643, 0.304, 0.6446], ["Se", "2i", 0.4732, 0.6891, 0.9169]], "relaxed_in": "r²SCAN+rVV10", "starting_structure": "a calculated one from the Materials Project"}, "values": {"refractive_index_at_long_wavelengths": 3.04, "electronic_permittivity": 9.27, "refractive_index_at_589_nm": 3.69, "refractive_index_at_589_nm_by_polarisation": {"at 21° from b": 3.18, "at 32° from c": 3.31, "at 7° from a": 4.45}, "birefringence_at_long_wavelengths": 0.517, "birefringence_at_589_nm": 1.275, "abbe_number": null, "onset_of_direct_absorption_at_1_per_μm_eV": 1.56, "onset_above_band_gap_eV": 0.08, "onset_of_direct_absorption_at_10_per_μm_eV": 2.27, "direct_absorption_at_589_nm_per_μm": 6.7, "efficiency_of_an_ideal_solar_cell_0.5_μm_thick_by_direct_absorption_percent": 29.0}, "ground_state": {"method": "r²SCAN+rVV10", "program": "dft", "energy_above_hull_meV_per_atom": 0, "magnetic_order": "none"}, "notes_on_the_results": {"notes": ["Every transition is moved up by 0.58 eV, which makes the least direct gap 1.52 eV, as in HSE06. The band gap in HSE06 is 1.48 eV, and without phonons nothing is absorbed between the two.", "The transition across r²SCAN+rVV10's least direct gap, at a point near k = (0.38, 0.42, −0.51), is weak: its Kane energy 2|p|²/m is 0.09 eV, as a mean over polarisations. The first transition at that point whose mean Kane energy is 1 eV or more lies 0.84 eV higher.", "Some polarisation reaches 1 per μm at 1.52 eV, and at 1.65 eV all of them do, a spread of 0.12 eV.", "Up to 9 eV, the mean ε₂, smoothed, has peaks of 9.1 at 2.5 eV, 10 at 4.1 eV and 11 at 5.4 eV.", "Light of 589 nm lies above the direct gap, so the index there is the real part of a complex one, which we haven't tested and which can change fast with the wavelength. The mean index doesn't rise from 656 nm to 486, where it is 3.54 and 3.06, so it has no Abbe number.", "Sunlight (AM1.5G) offers 29.8 mA/cm² above the band gap of 1.48 eV, of which a film 500 nm thick on a mirror, with no reflection at its front, absorbs 26.7. With only the radiative loss of a perfect absorber with that gap, a film's efficiency would be 29.0%.", "The remaining notes are on the crystal's structure and ground state.", "At its size, the gap in r²SCAN+rVV10 is typically 20 to 40% too narrow, by our tests, and can be under half the real one."]}, "run_times": {"this_property": ["HSE06 single point with band energies (22 atoms, 24 k-points, bands at 3 k-points): 4.7 min on 32 vCPUs (AMD EPYC).", "r²SCAN+rVV10 single point with independent-particle optics, 2 runs (22 atoms, 72 k-points): 79 s (1 k-point for the optics, 54 empty bands) and 45 min (123 empty bands) on 16 vCPUs (AMD EPYC).", "Together these used 15 vCPU-hours."]}}